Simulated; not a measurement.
{"formula": "NbV2O6", "space_group": "P1", "property": "spontaneous polarisation and its reversal", "method": {"name": "r²SCAN+U (U = 1 eV on V), by the Berry phase along a path from a relaxed non-polar structure, at 0 K", "program": "The DFT code, with our own scripts for that structure, the path, the branch and the barrier", "known_error": "The error of these figures isn't known, since our tests against measurement counted no such run."}, "notes": ["Of six far references that were found, DFT was given only the two that a learned potential, PET-OMat, chose after relaxing each itself. No value here is the potential's.", "The search can miss a real ferroelectric, as in our tests it did NaNO₂, which reverses by turning its groups.", "The remaining notes are on the crystal's structure and ground state.", "In our tests on oxides, the gap in r²SCAN with a U missed measured ones by 0.5 eV on average, and was about as often too wide as too narrow.", "r²SCAN+U can choose the wrong magnetic order, or give one to a crystal that really has none."], "caution": "Some of these results are doubtful; see the notes after them.", "values": {"spontaneous_polarisation_μC_per_cm2": null, "switching_barrier_upper_bound_meV_per_atom": null, "polar_well_depth_upper_bound_meV_per_atom": null, "ideal_switching_field_upper_bound_MV_per_cm": null}, "structure": {"cell": {"a": 3.711, "b": 5.093, "c": 6.162, "alpha": 67.98, "beta": 78.98, "gamma": 73.45}, "sites": [["Nb", "1a", 0, 0, 0], ["V", "1a", 0.3406, 0.2133, 0.3736], ["V", "1a", 0.9688, 0.6927, 0.5639], ["O", "1a", 0.1274, 0.277, 0.6838], ["O", "1a", 0.1777, 0.6304, 0.2644], ["O", "1a", 0.4741, 0.1386, 0.0553], ["O", "1a", 0.4928, 0.7565, 0.5475], ["O", "1a", 0.892, 0.1128, 0.3434], ["O", "1a", 0.9295, 0.7655, 0.857]], "relaxed_in": "r²SCAN+U (U = 1 eV on V)", "starting_structure": "a calculated one from the Alexandria database"}, "ground_state": {"method": "r²SCAN+U", "program": "dft", "energy_above_hull_meV_per_atom": 69, "magnetic_order": "antiferromagnetic"}, "notes_on_the_results": {"notes": ["This run failed a check, so its figures are only in these notes, as calculated, and aren't given as values. The route that was found is so long and so high that it says little of the crystal's own polarisation.", "The polarisation came out as 213 μC/cm², along [−0.51 −0.66 1]. The polarisation is the change from the reference, a non-polar structure halfway to the reversed crystal, on the one branch that the Berry phase follows over 18 points of a path from there to the crystal, which are interpolated and not relaxed. It is the charge that this route carries, and one that moves other atoms, or turns whole molecules, can give another size or the opposite sign.", "Relaxed with its symmetry held, the reference has space group P-1, and came out 166 meV per atom above the crystal.", "With its own axes and origin, it has a = 2.965 Å, b = 6.234 Å, c = 6.526 Å, alpha = 115.77°, beta = 96.33° and gamma = 96.71°, with Nb at 1a (0, 0, 0), V at 1f (0.5, 0, 0.5), V at 1g (0, 0.5, 0.5), O at 2i (0.0419, 0.0588, 0.7234), O at 2i (0.3932, 0.7658, 0.8565) and O at 2i (0.485, 0.675, 0.4355).", "From the reference to the crystal, the crystal's sites move along the polarisation by Nb +0.91, V1 +0.87, V2 +1.65, O1 +0.47, O2 −0.65, O3 −0.01, O4 +0.16, O5 +0.93 and O6 −0.90 Å, measured from the mean of the O atoms. The largest shift in any direction is 1.72 Å, of O.", "Barrier to reversal: at most 779 meV per atom, at 41% of the way from the crystal to the reference. The points between the two are interpolated and not relaxed, so the hump may be far smaller or absent on a better path, and another route could be easier. Without the hump, the barrier would be the reference's own height.", "Ideal switching field: at most 226 MV/cm, from the path's steepest slope of the energy against the polarisation, with the whole crystal turning over at once. Real crystals switch at far lower fields, by moving the walls between domains, if they don't break down first.", "The path has a gap at every point that was calculated, and the reference's is 0.35 eV.", "Another reference, in space group P2/m, lies 257 meV per atom above the crystal. It gives no polarisation, since a point on the way to it couldn't be calculated.", "The search found only far references, which take a large shear, or a shift of over 1.2 Å for some atom or 0.56 Å as a root mean square. A real crystal may well not switch by so long a route.", "With a U this crystal's electrons have several states, which weren't searched again in the reference. That could therefore lie lower, so its energy, the well's depth and the field aren't given as values. Where a reference slides back into the crystal, it is relaxed again from a symmetric filling of the orbitals, which can leave it tens of meV per atom too high.", "A path with a barrier of over 300 meV per atom doesn't show that a field could reverse the crystal."]}, "run_times": {"this_property": ["The learned potential PET-OMat, screening of polarisation-switching paths (18 atoms, 6 paths): 31 s on 4 vCPUs (Intel Xeon).", "r²SCAN+U relaxation, 4 runs (18 atoms, spin-polarised): from 24 s (96 k-points, 2 steps) to 81 s (96 k-points, 4 steps) on 16 vCPUs (AMD EPYC), summing to 3.2 min.", "r²SCAN+U single point, 2 runs (18 atoms, spin-polarised): 34 s (210 k-points) and 46 s (192 k-points) on 16 vCPUs (AMD EPYC).", "r²SCAN+U single point with band energies, 6 runs (18 atoms, spin-polarised): from 39 s (210 k-points, bands at 51 k-points) to 1.9 min (192 k-points, bands at 313 k-points) on 16 vCPUs (AMD EPYC), summing to 6.1 min.", "r²SCAN+U single point with Berry-phase polarisation, 33 runs (18 atoms, spin-polarised): from 74 s to 3.2 min (both of those: 120 k-points) on 16 vCPUs (AMD EPYC), summing to 62 min.", "r²SCAN+U single point with Berry-phase polarisation, stopped by an error (18 atoms, 5×5×5 k-mesh, spin-polarised): 98 s on 16 vCPUs (AMD EPYC).", "r²SCAN+U single point with Berry-phase polarisation, with its SCF unconverged, 2 runs (18 atoms, 5×5×5 k-mesh, spin-polarised): 1.9 to 5.4 min each on 16 vCPUs (AMD EPYC).", "Together these used 22 vCPU-hours."]}}